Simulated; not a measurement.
{"formula": "Np3Te4", "space_group": "I-43d", "property": "Mössbauer parameters", "of": {"nucleus": "237Np"}, "method": {"name": "r²SCAN+rVV10", "program": "dft", "known_error": "In our tests its isomer shifts missed 6 measured ones by 6 mm/s on average, of a range of 92."}, "notes": ["The parameters are for atoms at rest. They are calculated with harder PAW data than usual. Velocities are for the γ ray of 59.54 keV. The coupling is eQVzz, for the ground level's tabulated quadrupole moment Q of +3886 mb (Stone, IAEA, INDC(NDS)-0833, 2021).", "The isomer shift is against NpAl₂, from the density at the nucleus by a straight line that is fitted to the measured shifts of 6 sites. So few sites, of which only one is in a metal, make the known error itself unsure. The one of Np(VI) was missed by 16 mm/s when it was left out of the fit. We haven't compared this nucleus's calculated couplings with measured ones.", "Spin–orbit coupling is left out, which can move the gradients at and beside Np and Te. In our tests it moved some heavy elements' by next to nothing, and Bi's in Bi₂Se₃ by over half.", "The gradients are those of the magnetic state, whose order, uneven filling of the orbitals or slight distortion can give a site a gradient or an asymmetry that the structure's symmetry forbids.", "The remaining notes are on the crystal's structure and ground state.", "A partly filled 5f shell has several states in r²SCAN, and a calculation can end in one that is up to 0.1 eV per atom above the lowest, with another gap and another ranking of the magnetic orders. In our tests, r²SCAN's volumes for metals with moments on uranium, plutonium or americium ran from 6% too small to 15% too large.", "The ground state's moments on neptunium are the spins alone, without the orbital moments that spin–orbit coupling brings. The real moments on neptunium, and their order, may be quite different, and in many such metals they vanish.", "DFT can miss strong correlation in the 5f bands of neptunium, so the real states at the Fermi level may be quite different.", "r²SCAN+rVV10 can give a metal moments that are too large, or that the real one lacks, and can choose the wrong order."], "caution": "The crystal's structure or ground state is in some doubt; see the notes after the results.", "values": {"sites": {"Np": {"isomer_shift_mm_per_s": 32, "quadrupole_coupling_mm_per_s": null}}}, "structure": {"cell": {"a": 9.446}, "sites": [["Np", "12a", 0.375, 0, 0.25], ["Te", "16c", 0.0749, 0.0749, 0.0749]], "relaxed_in": "r²SCAN+rVV10", "starting_structure": "a measured one from the Crystallography Open Database"}, "ground_state": {"method": "r²SCAN+rVV10", "program": "dft", "energy_above_hull_meV_per_atom": 0, "magnetic_order": "ferromagnetic"}, "notes_on_the_results": {"notes": ["At Np the calculation gives a quadrupole coupling eQVzz of +20.47 mm/s, from Vzz = +10.5 along ⟨100⟩ and η = 0.22, with Vzz in 10²¹ V/m².", "No quadrupole coupling is given as a value, since the f shell may be partly filled, and this calculation can't be relied on for which of its orbitals are filled.", "No hyperfine field is given, since at Np it usually comes mostly from the 5f electrons' orbital moment, which needs spin–orbit coupling.", "The remaining notes are on the crystal's structure and ground state.", "A distortion to a lower symmetry strains the crystal by up to 0.3% and shifts atoms by up to 0.03 Å, which is averaged out in the structure that is given."]}, "run_times": {"this_property": ["r²SCAN+rVV10 single point with electric field gradients, with its SCF unconverged (14 atoms, 8×8×8 k-mesh, spin-polarised, 800 eV cutoff): 61 min on 16 vCPUs (AMD EPYC).", "r²SCAN+rVV10 single point with electric field gradients (14 atoms, 8×8×8 k-mesh, spin-polarised, 800 eV cutoff): 39 min on 32 vCPUs (Intel Xeon).", "r²SCAN+rVV10 single point with electric field gradients (14 atoms, 6×6×6 k-mesh, spin-polarised, 800 eV cutoff): 21 min on 16 vCPUs (AMD EPYC).", "Together these used 43 vCPU-hours."]}}